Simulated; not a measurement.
{"formula": "BaZnCl4", "space_group": "Pbcn", "property": "spin–orbit splittings at the band edges", "method": {"name": "r²SCAN with spin–orbit coupling", "program": "dft", "known_error": "In our tests on 11 semiconductors with no atom heavier than tellurium, r²SCAN's split-off energies were typically 5% under the measured ones (in Carrier and Wei, arXiv:cond-mat/0403409), while its gaps are usually too narrow, and its spin splittings have had only one test against measurement (Sakano et al., arXiv:1205.3005)."}, "notes": ["The bands, and so the gap, were made self-consistent with spin–orbit coupling, with no atom moved.", "The crystal has an inversion, which with time reversal keeps every level twofold, so no band's spins are split.", "The remaining notes are on the crystal's structure and ground state.", "The gap of a halide in r²SCAN+rVV10 is typically 25 to 35% too narrow, by our tests."], "values": {"r²SCAN_gap_without_the_coupling_eV": 5.44, "r²SCAN_gap_with_the_coupling_eV": 5.43, "valence_top_at": "Γ", "conduction_bottom_at": "Γ", "valence_spin_splitting_meV": 0, "valence_spin_splitting_coefficient_α_eV_Å": 0, "conduction_spin_splitting_meV": 0, "conduction_spin_splitting_coefficient_α_eV_Å": 0}, "structure": {"cell": {"a": 6.487, "b": 15.28, "c": 6.755}, "sites": [["Ba", "4c", 0, 0.1291, 0.25], ["Zn", "4c", 0, 0.3897, 0.25], ["Cl", "8d", 0.1425, 0.299, 0.0189], ["Cl", "8d", 0.2458, 0.037, 0.9071]], "relaxed_in": "r²SCAN+rVV10", "starting_structure": "a measured one from the Crystallography Open Database"}, "ground_state": {"method": "r²SCAN+rVV10", "program": "dft", "energy_above_hull_meV_per_atom": 0, "magnetic_order": "none"}, "notes_on_the_results": {"notes": ["Without the coupling, neither edge is a threefold level that lies clear of the other bands, so no split-off energy is given."]}, "run_times": {"this_property": ["r²SCAN single point (24 atoms, 18 k-points): 16 s on 4 vCPUs (AMD EPYC).", "r²SCAN single point (24 atoms, 60 k-points): 12 s on 16 vCPUs (AMD EPYC).", "r²SCAN single point with band energies (24 atoms, 18 k-points, bands at 36 k-points): 19 s on 16 vCPUs (AMD EPYC).", "r²SCAN single point with band energies (24 atoms, 18 k-points, bands at 4 k-points): 19 s on 4 vCPUs (AMD EPYC).", "r²SCAN+SOC single point with band energies (24 atoms, 18 k-points, with a search for the band edges over many further k-points): 44 s on 16 vCPUs (AMD EPYC).", "Together these used 22 vCPU-minutes."]}}